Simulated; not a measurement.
{"material": "amorphous Al₀.₇Be₀.₃O₁.₁₆N₀.₁₃ on GaN", "family": "amorphous insulators on GaN and silicon carbide", "design": {"channel": "GaN", "host": "Al", "guest": "Be", "share": 0.3, "nitrogen": 0.1}, "what": "one cell of amorphous Al₀.₇Be₀.₃O₁.₁₆N₀.₁₃", "formula": "Al42Be18N8O69", "method": "Quenched from the melt with the learned potential PET-MAD, which also gave the vibrations, and relaxed with its cell in r²SCAN (our DFT code). The gap with vibrations is from one snapshot, so its difference from the gap at rest is noisy. A gap is at Γ. It passes over one filled level for every 20 anions, and up to as many empty ones that are spread over fewer than ten atoms. The optical permittivity is from r²SCAN in VASP.", "check_against_measurements": {"summary": "Barriers for holes were compared with 18 photoemission values from three groups, mostly of simple oxides on GaN. A change of insulator within one group's values was 0.63 eV off, against 1.03 eV for predicting no change, but among the metal oxides alone it was hardly better than predicting no change. Barriers for electrons failed the same check (1.6 eV off, no better than no change), and oxynitrides, the interface's own dipole and the other properties are unchecked.", "properties": {"barrier for holes": {"bar": "missed, with an error in a change of 0.63 eV, where 0.5 was allowed and predicting no change gives 1.03", "least_change_taken_as_resolved": "0.65 eV"}}, "failed": {"barrier for electrons": "an error in a change of 1.63 eV, against a bar of 0.50 and 1.60 for predicting no change"}}, "known_limit": "Against 12 measured cases on GaN and SiC, ten of this method's conduction edges were within about 0.8 eV, as often high as low. MgO's was about 3 eV too low, and that of an oxide of Al and Ti 1.5 eV too high. So a change in the barrier for electrons between insulators was no better than predicting none.", "caveats": ["By our own rule, a cell is partly crystallised if its cations' strongest Bragg peak is over half a perfect crystal's. Glassy ones have 0.15 to 0.4 of it, and some lie between.", "The hybrid's gaps of these glasses can miss those of real films by about 2 eV either way. Silica's is 9.9 eV against a measured 8.9 (Afanas'ev and Stesmans, 2000), and MgO's barriers on GaN are 2.3 eV for holes and 0.1 for electrons, against a measured 1.2 and 2.8 (Supardan and colleagues, 2019)."], "quench_ps": 13.8, "partly_crystallised": false, "gap_ev": {"r2scan": 3.59, "hse06": 4.626, "dielectric_dependent_pbe0": 6.63, "dielectric_dependent_pbe0_with_vibrations": 6.538}, "cations": {"Al": {"anions_around": 4.262, "median_bond_angstrom": 1.804}, "Be": {"anions_around": 3.222, "median_bond_angstrom": 1.575}}, "largest_force_left_ev_angstrom": 0.018, "structure_from_learned_potential": {"lattice_angstrom": [[11.757, 0.0, 0.0], [0.0, 11.757, 0.0], [0.0, 0.0, 11.757]], "sites_fractional": [["O", 0.7338, 0.6949, 0.4408], ["O", 0.2418, 0.6568, 0.6153], ["Al", 0.7031, 0.0821, 0.4587], ["O", 0.1354, 0.4377, 0.9764], ["O", 0.9165, 0.4799, 0.8893], ["Be", 0.9039, 0.0138, 0.9407], ["O", 0.3148, 0.9211, 0.1813], ["Al", 0.33, 0.695, 0.4905], ["Al", 0.0971, 0.3082, 0.6052], ["O", 0.1689, 0.0755, 0.0783], ["N", 0.7849, 0.075, 0.6258], ["Al", 0.8929, 0.7166, 0.5059], ["Al", 0.5161, 0.4665, 0.9762], ["Be", 0.8248, 0.4577, 0.9859], ["O", 0.2978, 0.7813, 0.3675], ["O", 0.8642, 0.5692, 0.5843], ["Be", 0.7699, 0.2947, 0.3383], ["Al", 0.734, 0.8263, 0.3606], ["O", 0.7845, 0.3413, 0.0256], ["Al", 0.2175, 0.2918, 0.7816], ["N", 0.8171, 0.1742, 0.4052], ["O", 0.1508, 0.5713, 0.8056], ["Be", 0.6277, 0.8511, 0.8592], ["O", 0.1095, 0.4359, 0.5384], ["Al", 0.8242, 0.4429, 0.5124], ["O", 0.2098, 0.2044, 0.6614], ["O", 0.6875, 0.488, 0.4634], ["N", 0.6537, 0.317, 0.2696], ["O", 0.371, 0.4698, 0.0156], ["Al", 0.275, 0.0673, 0.1793], ["O", 0.4286, 0.5635, 0.7322], ["O", 0.7871, 0.5848, 0.0073], ["O", 0.606, 0.0762, 0.3395], ["Al", 0.1092, 0.5641, 0.467], ["O", 0.5944, 0.5579, 0.2702], ["O", 0.8567, 0.6833, 0.8213], ["Al", 0.5212, 0.1104, 0.0744], ["Be", 0.1522, 0.1767, 0.9988], ["Al", 0.7924, 0.6519, 0.6885], ["Al", 0.5386, 0.955, 0.2875], ["O", 0.2417, 0.5909, 0.4051], ["Be", 0.3986, 0.0143, 0.8841], ["O", 0.4707, 0.112, 0.9275], ["Al", 0.75, 0.2165, 0.9556], ["Al", 0.3385, 0.1214, 0.662], ["O", 0.3645, 0.9978, 0.7561], ["Al", 0.2766, 0.5615, 0.7253], ["Al", 0.8492, 0.1984, 0.5611], ["Al", 0.1354, 0.7101, 0.8679], ["O", 0.0268, 0.2322, 0.2502], ["Al", 0.385, 0.845, 0.7293], ["N", 0.2357, 0.3403, 0.1602], ["Be", 0.3483, 0.1161, 0.4028], ["Be", 0.1168, 0.7134, 0.6351], ["Al", 0.4472, 0.3965, 0.72], ["O", 0.7596, 0.9044, 0.2217], ["Al", 0.7545, 0.9212, 0.6204], ["O", 0.2445, 0.2432, 0.9189], ["O", 0.7794, 0.3294, 0.6023], ["O", 0.5193, 0.7948, 0.7912], ["Be", 0.8956, 0.6113, 0.9298], ["O", 0.3813, 0.6336, 0.2248], ["O", 0.9164, 0.029, 0.0684], ["O", 0.4222, 0.2248, 0.377], ["O", 0.2546, 0.1336, 0.309], ["N", 0.8806, 0.3849, 0.3748], ["Be", 0.6705, 0.318, 0.1227], ["Be", 0.3286, 0.8862, 0.3056], ["Al", 0.9024, 0.9341, 0.1859], ["Al", 0.0688, 0.7636, 0.0847], ["O", 0.508, 0.37, 0.8587], ["O", 0.3451, 0.0627, 0.53], ["Be", 0.563, 0.4268, 0.2283], ["Al", 0.9326, 0.4884, 0.2739], ["O", 0.3979, 0.1589, 0.1456], ["O", 0.2, 0.572, 0.1487], ["O", 0.0705, 0.7694, 0.7451], ["O", 0.837, 0.6026, 0.2531], ["Al", 0.3464, 0.2695, 0.2504], ["Be", 0.6435, 0.3171, 0.5742], ["Al", 0.9556, 0.2384, 0.3788], ["O", 0.9331, 0.7933, 0.139], ["O", 0.296, 0.4094, 0.7331], ["O", 0.686, 0.938, 0.7752], ["O", 0.8374, 0.1157, 0.8884], ["Be", 0.4114, 0.9183, 0.0916], ["Al", 0.7464, 0.0799, 0.7743], ["Al", 0.2346, 0.6685, 0.2706], ["Be", 0.6848, 0.6571, 0.9801], ["O", 0.8975, 0.8004, 0.3766], ["O", 0.9316, 0.9178, 0.8646], ["O", 0.6643, 0.2001, 0.8211], ["Be", 0.2816, 0.835, 0.9328], ["Al", 0.5798, 0.5509, 0.5484], ["O", 0.5478, 0.411, 0.6101], ["O", 0.4127, 0.9627, 0.3716], ["Al", 0.7197, 0.58, 0.3428], ["O", 0.6436, 0.6197, 0.6771], ["Al", 0.6458, 0.8523, 0.1311], ["O", 0.43, 0.2282, 0.7195], ["O", 0.6414, 0.1931, 0.0572], ["Al", 0.9267, 0.8114, 0.7696], ["Be", 0.0963, 0.5319, 0.0725], ["O", 0.4278, 0.4022, 0.2442], ["O", 0.3787, 0.8328, 0.5787], ["O", 0.0032, 0.4571, 0.1472], ["N", 0.8414, 0.7957, 0.6352], ["O", 0.0068, 0.0071, 0.2574], ["Al", 0.9633, 0.7137, 0.2736], ["O", 0.9972, 0.2272, 0.5322], ["Al", 0.5397, 0.6459, 0.7851], ["O", 0.5773, 0.5947, 0.9196], ["O", 0.0411, 0.2286, 0.038], ["Al", 0.0255, 0.1072, 0.1481], ["Al", 0.0549, 0.4575, 0.8525], ["N", 0.5352, 0.9647, 0.1265], ["O", 0.7018, 0.9273, 0.4762], ["O", 0.4746, 0.6333, 0.4689], ["Al", 0.0799, 0.3276, 0.1465], ["Be", 0.3821, 0.941, 0.5006], ["O", 0.0347, 0.646, 0.9864], ["N", 0.5857, 0.7999, 0.2814], ["O", 0.6144, 0.2095, 0.5078], ["O", 0.373, 0.9178, 0.9658], ["O", 0.1115, 0.7482, 0.2281], ["O", 0.078, 0.3436, 0.7563], ["O", 0.167, 0.8088, 0.9828], ["O", 0.2896, 0.7645, 0.8192], ["O", 0.6615, 0.7948, 0.9858], ["Al", 0.5688, 0.2241, 0.3612], ["O", 0.0445, 0.6884, 0.5334], ["Al", 0.3319, 0.4936, 0.1702], ["Al", 0.5013, 0.6672, 0.3087], ["Al", 0.2619, 0.3663, 0.0113], ["O", 0.02, 0.5846, 0.3477], ["Al", 0.5206, 0.2203, 0.8398], ["O", 0.5884, 0.419, 0.0908]]}, "structure_after_r2scan": {"lattice_angstrom": [[12.01, -0.05, -0.026], [-0.05, 11.75, 0.089], [-0.026, 0.089, 11.545]], "sites_fractional": [["O", 0.7378, 0.6937, 0.4371], ["O", 0.2408, 0.6571, 0.6142], ["Al", 0.7028, 0.082, 0.459], ["O", 0.1377, 0.4398, 0.9796], ["O", 0.9212, 0.4777, 0.8909], ["Be", 0.9031, 0.0148, 0.9377], ["O", 0.3184, 0.9229, 0.1827], ["Al", 0.3295, 0.6936, 0.4896], ["Al", 0.0935, 0.3054, 0.6058], ["O", 0.1712, 0.0779, 0.0845], ["N", 0.7811, 0.0731, 0.625], ["Al", 0.8968, 0.7151, 0.5046], ["Al", 0.5144, 0.4653, 0.974], ["Be", 0.8257, 0.4537, 0.9829], ["O", 0.2896, 0.7827, 0.3691], ["O", 0.8624, 0.5694, 0.5847], ["Be", 0.7666, 0.295, 0.3385], ["Al", 0.7371, 0.826, 0.3581], ["O", 0.7818, 0.3383, 0.0233], ["Al", 0.2194, 0.2928, 0.7806], ["N", 0.8142, 0.1757, 0.4049], ["O", 0.1515, 0.5711, 0.8043], ["Be", 0.6238, 0.8475, 0.8597], ["O", 0.1085, 0.4315, 0.534], ["Al", 0.8202, 0.4438, 0.5131], ["O", 0.2085, 0.2035, 0.6604], ["O", 0.687, 0.4893, 0.4623], ["N", 0.6511, 0.3184, 0.2712], ["O", 0.3724, 0.4742, 0.0137], ["Al", 0.2794, 0.0685, 0.1825], ["O", 0.4284, 0.5648, 0.7295], ["O", 0.7877, 0.5796, 0.0043], ["O", 0.6037, 0.0777, 0.3398], ["Al", 0.109, 0.5631, 0.466], ["O", 0.5963, 0.5599, 0.2649], ["O", 0.8591, 0.6821, 0.8203], ["Al", 0.5194, 0.1103, 0.0763], ["Be", 0.1568, 0.1802, 0.0032], ["Al", 0.7912, 0.6536, 0.687], ["Al", 0.5426, 0.9521, 0.2902], ["O", 0.2396, 0.5888, 0.4032], ["Be", 0.3975, 0.0125, 0.8855], ["O", 0.4672, 0.1115, 0.928], ["Al", 0.7425, 0.2149, 0.9541], ["Al", 0.3345, 0.1203, 0.6625], ["O", 0.3618, 0.9962, 0.757], ["Al", 0.2782, 0.5637, 0.7276], ["Al", 0.8444, 0.1991, 0.5634], ["Al", 0.1367, 0.7094, 0.8673], ["O", 0.0299, 0.2344, 0.2559], ["Al", 0.384, 0.8426, 0.7319], ["N", 0.2391, 0.3444, 0.1643], ["Be", 0.345, 0.1276, 0.4101], ["Be", 0.1179, 0.7122, 0.6354], ["Al", 0.4441, 0.3975, 0.7164], ["O", 0.7619, 0.9059, 0.2169], ["Al", 0.7559, 0.9187, 0.6198], ["O", 0.2463, 0.2472, 0.922], ["O", 0.7757, 0.3292, 0.6046], ["O", 0.5161, 0.7931, 0.793], ["Be", 0.8963, 0.6083, 0.9288], ["O", 0.3825, 0.6396, 0.2251], ["O", 0.9261, 0.0303, 0.0661], ["O", 0.4227, 0.2299, 0.3812], ["O", 0.2582, 0.1332, 0.313], ["N", 0.8759, 0.3856, 0.3748], ["Be", 0.6672, 0.3166, 0.1235], ["Be", 0.333, 0.8844, 0.3082], ["Al", 0.9035, 0.936, 0.186], ["Al", 0.0673, 0.7678, 0.0815], ["O", 0.5047, 0.3684, 0.857], ["O", 0.3464, 0.0611, 0.5295], ["Be", 0.563, 0.428, 0.2268], ["Al", 0.9315, 0.4891, 0.2732], ["O", 0.4001, 0.1606, 0.1483], ["O", 0.2049, 0.5757, 0.1471], ["O", 0.0705, 0.7702, 0.7445], ["O", 0.838, 0.6026, 0.249], ["Al", 0.3504, 0.2741, 0.2503], ["Be", 0.6422, 0.3163, 0.5776], ["Al", 0.9501, 0.2406, 0.3798], ["O", 0.9354, 0.7973, 0.136], ["O", 0.2966, 0.4115, 0.7321], ["O", 0.6832, 0.9322, 0.773], ["O", 0.8252, 0.1108, 0.8913], ["Be", 0.4136, 0.9158, 0.0932], ["Al", 0.7376, 0.076, 0.7739], ["Al", 0.2344, 0.6718, 0.2687], ["Be", 0.6855, 0.6514, 0.9806], ["O", 0.8989, 0.8009, 0.3734], ["O", 0.9292, 0.9204, 0.8589], ["O", 0.6567, 0.1964, 0.8183], ["Be", 0.2807, 0.833, 0.9341], ["Al", 0.5802, 0.5511, 0.5459], ["O", 0.548, 0.4111, 0.6098], ["O", 0.422, 0.9497, 0.3752], ["Al", 0.7206, 0.5809, 0.3377], ["O", 0.6438, 0.6222, 0.6749], ["Al", 0.6464, 0.8529, 0.1298], ["O", 0.4248, 0.2288, 0.7164], ["O", 0.6382, 0.1921, 0.0588], ["Al", 0.9294, 0.8105, 0.7678], ["Be", 0.1001, 0.5355, 0.0739], ["O", 0.4301, 0.4074, 0.2442], ["O", 0.3795, 0.8301, 0.58], ["O", 0.0092, 0.4588, 0.1504], ["N", 0.8443, 0.796, 0.6321], ["O", 0.0023, 0.0095, 0.2636], ["Al", 0.9635, 0.714, 0.2712], ["O", 0.99, 0.2271, 0.537], ["Al", 0.5396, 0.6457, 0.7821], ["O", 0.5794, 0.592, 0.918], ["O", 0.0479, 0.2314, 0.0411], ["Al", 0.0294, 0.1089, 0.1519], ["Al", 0.0571, 0.4565, 0.8539], ["N", 0.536, 0.9634, 0.1256], ["O", 0.7037, 0.9262, 0.4732], ["O", 0.474, 0.6329, 0.4664], ["Al", 0.0854, 0.3307, 0.1505], ["Be", 0.3858, 0.9395, 0.5027], ["O", 0.0368, 0.6469, 0.9868], ["N", 0.5912, 0.7984, 0.2789], ["O", 0.6144, 0.2082, 0.5111], ["O", 0.3741, 0.9124, 0.9665], ["O", 0.1097, 0.7463, 0.2263], ["O", 0.0815, 0.3425, 0.7584], ["O", 0.1654, 0.813, 0.9802], ["O", 0.2889, 0.7604, 0.8215], ["O", 0.6611, 0.79, 0.9862], ["Al", 0.5666, 0.2244, 0.3639], ["O", 0.0449, 0.6854, 0.5342], ["Al", 0.334, 0.4988, 0.1718], ["Al", 0.505, 0.6672, 0.3059], ["Al", 0.2635, 0.3718, 0.0121], ["O", 0.0161, 0.5854, 0.3487], ["Al", 0.5162, 0.2197, 0.837], ["O", 0.5873, 0.4161, 0.0884]]}, "run_times": ["r²SCAN and HSE06 on the channel's crystal in our DFT code (4 atoms): 11 s on 16 vCPUs (Intel Xeon).", "melt, quench and vibrations of the glass with PET-MAD, 6 runs (137 atoms): 1,790 to 4,891 s each on 4 vCPUs (AMD EPYC, Intel Xeon).", "r²SCAN relaxation of the glass in our DFT code, 6 runs (137 atoms): 186 to 353 s each on 16 vCPUs (Intel Xeon).", "levels of the glass in our DFT code, once with HSE06 and twice with dielectric-dependent PBE0, 6 runs (137 atoms): 240 to 416 s each on 16 vCPUs (Intel Xeon).", "melt and quench of the insulator on the channel with PET-MAD, 10 runs (314 atoms): 966 to 2,227 s each on 16 vCPUs (AMD EPYC, Intel Xeon).", "r²SCAN relaxation of the stack in our DFT code, 10 runs (404 atoms): 318 to 654 s each on 16 vCPUs (Intel Xeon)."]}